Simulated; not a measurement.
{"formula": "LiTiS2", "space_group": "R-3m", "property": "optical response and colour of a metal", "method": {"name": "r²SCAN", "program": "dft", "known_error": "In our tests on 21 metals, its reflectance near 633 nm missed the measured one by 4 percentage points in the median, but by 19 to 28 in copper, TiN and AuAl₂, and in an earlier test by 38 in VN."}, "notes": ["The spectrum is that of independent particles, without local fields or spin–orbit coupling. The free electrons' damping isn't calculated, but taken as 0.1 eV. The transitions between bands are smeared by 0.1 eV, and their lifetimes, which would smooth peaks and dips, are left out.", "A reflectance is a flat surface's at normal incidence, and the colour is that of its mirror reflection in daylight. They and ε are means over polarisations. The film is free-standing and has that mean ε, and the sunlight is AM1.5G. The sphere is far smaller than the wavelength, and a value for a range is a mean over photon energy.", "These are the figures of the magnetic order that is given, and can change much with that order. The plasma energy and colour can be far off if the moments are false.", "The lowest plasmon is taken as the first energy at which ε₁ rises through zero with an ε₂ under 2, or under 5 if that zero is sharp. The strongest peak of energy loss can lie far higher.", "The remaining notes are on the crystal's structure and ground state.", "A real form can lie above another if it is made at high pressure or temperature. DFT can also misrank two forms, as r²SCAN puts rutile above anatase, and hcp Co above bcc.", "Without a U, r²SCAN can turn an insulating sulfide or selenide with moments into a metal, as r²SCAN did GaV₄S₈ in our tests, though most such metals had no gap in HSE06 either.", "r²SCAN can give a metal moments that are too large, or that the real one lacks, and can choose the wrong order."], "structure": {"cell": {"a": 3.516, "c": 18.205}, "sites": [["Li", "3a", 0, 0, 0], ["Ti", "3b", 0, 0, 0.5], ["S", "6c", 0, 0, 0.2452]], "relaxed_in": "r²SCAN", "starting_structure": "a calculated one from the Materials Project"}, "values": {"unscreened_plasma_energy_of_free_electrons_eV": 1.78, "least_unscreened_plasma_energy_over_polarisations_eV": 0.09, "polarisation_of_plasmon_and_onset": "across c", "lowest_plasmon_eV": 1.42, "interband_onset_eV": null, "width_of_clear_window_above_plasmon_eV": 0.77, "reflectance_percent": {"450 nm": 27, "550 nm": 23, "633 nm": 18, "650 nm": 18}, "permittivity_at_633_nm": {"ε1": 6.2, "ε2": 0.65}, "interband_ε2": {"0.5 eV": 24, "0.75 eV": 8.3, "1 eV": 6.5, "1.25 eV": 1.8, "1.5 eV": 0.49, "2 eV": 0.66, "3 eV": 6.6, "5 eV": 9.4}, "colour_CIELAB": {"L*": 55, "a*": -3, "b*": -8, "C*": 9}, "sunlight_absorbed_by_an_opaque_piece_percent": 70, "daylight_through_a_10_nm_film_percent": 77, "width_of_hyperbolic_range_eV": 0.42, "absorption_of_a_small_sphere_in_water_um2_per_um3": {"400 to 700 nm": 4.5, "700 to 1350 nm": 13}, "mean_interband_ε2_from_800_to_2500_nm": 6.5}, "ground_state": {"method": "r²SCAN", "program": "dft", "energy_above_hull_meV_per_atom": 7, "magnetic_order": "antiferromagnetic"}, "notes_on_the_results": {"notes": ["The free electrons' plasma energy is 1.78 eV (2.2 across c and 0.1 along c). The plasmon is given for light polarised across c, where the crystal conducts best. That polarisation's ε₁ first rises through zero at 0.20 eV, but with an ε₂ of 80 that is too damped to count as a plasmon. The lowest zero that is sharp, or has little loss, is the plasmon at 1.42 eV. By axis, the lowest plasmons are: 1.42 eV (a zero at 0.20 eV is too damped) across c and none under 8 eV (a zero at 6.60 eV is too damped) along c.", "Up to 8 eV, the mean ε₂ of the transitions between bands has local peaks of 6.6 at 3.1 eV and 10 at 4.7 eV. For light polarised across c, the ε₂ of the transitions between bands is already over 1 at 0.3 eV, the lowest energy that is looked at, so no onset is given. But it falls under 1 higher up. Counting only energies below 5 eV, it stays there longest from 1.40 eV, and that stretch ends at 2.20 eV. It stays under 1 from the plasmon up to 2.20 eV, which is a clear window of 0.77 eV.", "At 633 nm, depending on the polarisation, it reflects 16% across c and 22% along c, a contrast of 6 points.", "Between 0.5 and 5 eV, a small sphere of it in water absorbs with its most prominent peak at 1.25 eV, where its cross-section for each volume is 35 μm² per μm³ and ε is −2.9 + 2.4i for the polarisation that absorbs most. The sphere's plasmon needs ε₁ near −3.5 and a small ε₂.", "From 0.61 eV to 1.03 eV the crystal is hyperbolic: ε₁ is negative for one polarisation and positive for another, and in both larger in size than ε₂. The loss matters least at 0.84 eV, where ε is −14 + 8.6i across c and 11 + 0.33i along c. Its lower end is set by the negative ε₁, and just beyond it ε is −26 + 26i across c. Its upper end is set by the positive ε₁, and just beyond it ε is 9.8 + 11i along c.", "The remaining notes are on the crystal's structure and ground state.", "The crystal lies 7 meV per atom above another structure of this formula, a measured one (COD 1529788) in space group P-3m1."]}, "run_times": {"this_property": ["r²SCAN single point with independent-particle optics (8 atoms, 2,400 k-points, 50 empty bands, k·p interpolation between the k-points, spin-polarised): 36 min on 16 vCPUs (AMD EPYC)."]}}